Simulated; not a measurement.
{"formula": "Y4SiSe3", "space_group": "Pm-3m", "property": "band gap", "method": {"name": "HSE06, without phonons or spin–orbit coupling", "program": "dft", "known_error": "In our tests HSE06 closed several narrow gaps, of up to 0.3 eV, and an optical one of 0.75 eV. A zero can also be false where the real crystal has a lower symmetry."}, "notes": ["The calculation keeps the crystal's symmetry, so it could miss a gap that needs orbitals or charges to order, or atoms to pair."], "values": {"band_gap_eV": 0.0}, "structure": {"cell": {"a": 5.786}, "sites": [["Y", "1a", 0, 0, 0], ["Y", "3c", 0, 0.5, 0.5], ["Si", "1b", 0.5, 0.5, 0.5], ["Se", "3d", 0.5, 0, 0]], "relaxed_in": "r²SCAN", "starting_structure": "a calculated one from the Alexandria database"}, "ground_state": {"method": "r²SCAN", "program": "dft", "energy_above_hull_meV_per_atom": 19, "band_gap_eV": 0.0, "magnetic_order": "none"}, "notes_on_the_results": {"notes": ["The remaining notes are on the crystal's structure and ground state.", "The crystal lies 19 meV per atom above another structure of this formula, one built by analogy with a form of Y₄SiS₃, in space group I4/mmm."]}, "run_times": {"this_property": ["HSE06 single point with band energies (8 atoms, 5×5×5 k-mesh, bands at 6 k-points): 32 s on 16 vCPUs (Intel Xeon)."]}}